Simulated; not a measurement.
{"formula": "Tl3VSe4", "space_group": "I-43m", "property": "point defect", "of": {"defect": "interstitial Se"}, "method": {"name": "r²SCAN+rVV10 supercell at one k-point, searched from several starting structures in PBEsol, corrected for its size, and set against HSE06's band edges", "program": "VASP 6.6.1, with our DFT code for the band edges and the permittivity, and pydefect 0.10.1 for the correction"}, "notes": ["Charges from +4 to −2 were calculated, in a supercell of 48 atoms whose images lie 10.9 Å apart. There, at one mean-value k-point, away from Γ, VASP relaxed 26 defect structures with PBEsol, and then, with r²SCAN+rVV10, the best at each charge that the defect held. A relaxation stops, often at its first step in the second functional, once it is predicted to gain under 4 meV more in the first or 8 meV in the second, and that gain is counted. One that runs out of steps may have up to 50 meV left. The size correction (after Kumagai and Oba) uses a static permittivity of 21.", "Each charge's spin was chosen at a k-point that splits degenerate levels, and in PBEsol unless another came close there, so a higher one may be the true one. Only its likeliest places were calculated, so a lower one may have been missed. Only the nearest neighbours are listed, so longer bonds may be left out.", "The remaining notes are on the crystal's structure and ground state.", "The gap in r²SCAN+rVV10 is typically 20 to 30% too narrow, by our tests."], "caution": "Some of these results are doubtful; see the notes after them.", "structure": {"cell": {"a": 7.729}, "sites": [["Tl", "6b", 0, 0.5, 0.5], ["V", "2a", 0, 0, 0], ["Se", "8c", 0.1703, 0.1703, 0.1703]], "relaxed_in": "r²SCAN+rVV10", "starting_structure": "a calculated one from the Materials Project"}, "values": {"stable_charges": null, "transition_levels": null, "formation_energy_with_fermi_level_at_valence_band_top_eV": null, "formation_energy_with_fermi_level_in_mid_gap_eV": null}, "ground_state": {"method": "r²SCAN+rVV10", "program": "our DFT code", "energy_above_hull_meV_per_atom": 0, "magnetic_order": "none"}, "notes_on_the_results": {"notes": ["The band edges are HSE06's, by our DFT code, 2.3 eV apart. Aligned by the mean electrostatic potential, HSE06's valence-band top lies 0.17 eV below r²SCAN+rVV10's, and its conduction-band bottom 0.37 eV above r²SCAN+rVV10's, whose gap is 1.76 eV with the supercell's settings. These values leave out spin–orbit coupling, which narrows the ground state's gap by 0.02 eV. Unless it is said below, a deep level stays put while those edges move, so its depth changes by that edge's shift.", "The defect's levels aren't settled, since at a charge of +4 and −2 the whole cell rearranged. Started from the same rearrangement, the perfect supercell gains nothing that matters in PBEsol, so the rearrangement is the defect's own, and reaches too far for this cell.", "The study goes on without counting those runs of the defect, so none of the numbers below is settled. As the Fermi level rises through the gap, the defect's charge goes from +3 to +2, then +1, then 0, then −1. (+3/+2) lies 0.16 eV above the valence-band top and 2.14 eV below the conduction-band bottom. (+2/+1) lies 0.39 eV above the valence-band top and 1.91 eV below the conduction-band bottom. (+1/0) lies 0.59 eV above the valence-band top and 1.71 eV below the conduction-band bottom. (0/−1) lies 1.65 eV above the valence-band top and 0.65 eV below the conduction-band bottom.", "At a charge of −1, with one unpaired electron and 64% of the atoms' spin on one V, it has 2 Se at 2.41 to 2.80 Å and 1 V at 2.65 Å, and one Se atom has moved 0.7 Å away from it. At a charge of 0, it has 2 Se at 2.42 to 2.79 Å and 1 V at 2.64 Å, and one Se atom has moved 0.7 Å away from it. At a charge of +1, with one unpaired electron and 42% of the atoms' spin on two Se, it has 1 Se at 2.35 Å and 1 V at 2.60 Å, and one Se atom has moved 0.9 Å away from it. At a charge of +2, it has 2 Se at 2.39 Å, and 2 Tl atoms have moved 0.9 to 1.0 Å away from it. At a charge of +3, with one unpaired electron and 49% of the atoms' spin on one Se, two V and one Tl, it has 2 Se at 2.39 Å, and one Tl atom has moved 1.1 Å away from it.", "Formation energy, not settled: 0.81 eV with the Fermi level in mid-gap (−0.33 eV at the valence-band top and 0.16 eV at the conduction-band bottom), under the conditions of growth that favour the defect most, with a chemical potential, counted from the element at 0 K, of 0.00 eV for Se, in equilibrium with elemental Se. Under the conditions that favour it least, it costs 0.59 eV more. Where the energy is below zero, the defect would form until it had moved the Fermi level.", "At a charge of −1 the defect can capture a hole from the valence-band top, which frees 1.65 eV. Its luminescence isn't settled, since its levels aren't, so these numbers are only for information. The atoms then move, by 3.4 amu^½ Å in mass-weighted distance, and give 0.24 eV to phonons, so the emission peaks at 1.42 eV. Of that relaxation, 0.09 eV is the correction for the cell's size, mostly for the ions' polarisation beyond it. The motion and its forces are only those within the cell. By the forces that set off that motion, the phonons' mean energy is 22 meV, and so the Huang–Rhys factor is 11. That makes the band 0.17 eV wide at half its height in the cold, and 0.27 eV at 300 K. The two states' parabolas cross 2.1 eV up, which is the classical barrier to capture without light. Any error in HSE06's gap passes into these energies.", "At a charge of +4, +2 and −2 at least one starting structure didn't settle, or rearranged the whole cell, and is left out. That near the valence-band top, and at so high a charge, (+3/+2) may not lie in the gap at all, given the error of the correction for the cell's size.", "These further numbers aren't settled. States at a charge of +4 and −2 aren't counted, since the whole cell rearranged. If they are counted, then by r²SCAN+rVV10's own states, at +4, +3, +2, +1, 0, −1 and −2, (+4/+3) lies 0.09 eV above the valence-band top, and the uncounted state at a charge of −2 misses being stable by 0.12 eV."], "on_the_method": {"known_error": "This sort of defect wasn't checked systematically, but donors' levels deeper than 0.1 eV were 0.4 eV from measured ones on average, and anion vacancies' 0.6 eV; formation energies were 0.5 eV off for Schottky and Frenkel pairs, nearly all in halides, and a like calculation of neutral oxygen vacancies was 0.8 eV off."}}, "run_times": {"this_property": ["Our DFT code, r²SCAN single point, 2 runs (8 atoms): 6 s (4×4×4 k-mesh) and 10 s (6×6×6 k-mesh) on 4 vCPUs (AMD EPYC).", "Our DFT code, r²SCAN single point with band energies, 2 runs (8 atoms, 4×4×4 k-mesh): 10 s (bands at 19 k-points) and 11 s (bands at 7 k-points) on 4 vCPUs (AMD EPYC).", "Our DFT code, HSE06 single point (8 atoms, 4×4×4 k-mesh): 25 s on 16 vCPUs (Intel Xeon).", "Our DFT code, r²SCAN single point with band energies (8 atoms, 5×5×5 k-mesh, bands at 4 k-points): 14 s on 4 vCPUs (Intel Xeon).", "Our DFT code, r²SCAN DFPT Γ-point phonons, permittivity and Born charges with their ground state (8 atoms, 4×4×4 k-mesh, further k-points of its own for the field's response): 1.7 min on 4 vCPUs (Intel Xeon).", "pydefect, finite-size charge corrections, 31 runs: 1 to 2 s each on 4 vCPUs (AMD EPYC), summing to 49 s.", "Its runs, timed or not, include those on the perfect crystal, and any on an element, but not those behind its hull of competing phases."]}}